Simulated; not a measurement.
{"formula": "LaFeGe2", "space_group": "Cmmm", "property": "Bader charges", "method": {"name": "r²SCAN, with Bader's analysis of the density", "program": "our DFT code", "known_error": "In our tests on over 100 crystals, our DFT code's and VASP's mean charges of an element differed by 0.01 e in the median, and by about 0.3 e at most, in perchlorates, where our DFT code's match a calculation with all the electrons."}, "notes": ["Sites are numbered by element in the order of the structure's list, and are given only where an element's atoms differ by 0.05 e or more.", "A Bader charge is not an oxidation state: in a salt it's usually smaller, and in an alloy it also counts how the atoms share the space.", "Our own script averages the atoms' charges, and gives any maximum of the density on a bond between two like atoms of a non-metal or metalloid to those atoms.", "Electrons between the atoms, as in an electride, count as an atom's unless the density has a maximum there.", "The remaining notes are on the crystal's structure and ground state.", "r²SCAN puts the magnetic metals Cr, Fe and Co too low in energy beside many of their compounds, so one that has been made can seem unstable, most of all where that element is among its competing phases.", "r²SCAN can give a metal moments that are too large, or that the real one lacks, and can choose the wrong order."], "values": {"mean_charges_e": {"La": 1.51, "Fe": 0.02, "Ge": -0.76}, "charges_of_unlike_sites_e": {"Ge1": -0.66, "Ge2": -0.56, "Ge3": -0.91}, "mean_basin_volumes_Å3": {"La": 22.3, "Fe": 14.0, "Ge": 22.4}}, "structure": {"cell": {"a": 4.267, "b": 17.389, "c": 4.369}, "sites": [["La", "4i", 0, 0.3537, 0], ["Fe", "4j", 0, 0.0708, 0.5], ["Ge", "2a", 0, 0, 0], ["Ge", "2c", 0.5, 0, 0.5], ["Ge", "4j", 0, 0.2075, 0.5]], "relaxed_in": "r²SCAN", "starting_structure": "a calculated one from the Alexandria database"}, "ground_state": {"method": "r²SCAN", "program": "our DFT code", "energy_above_hull_meV_per_atom": 59, "magnetic_order": "antiferromagnetic"}, "run_times": {"this_property": ["Our DFT code, r²SCAN single point with Bader charges (16 atoms, 288 k-points, spin-polarised): 1.8 min on 16 vCPUs (Intel Xeon)."]}}